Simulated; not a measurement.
{"formula": "Ti5GaSi2", "space_group": "I4/mcm", "property": "Bader charges", "method": {"name": "r²SCAN, with Bader's analysis of the density", "program": "our DFT code", "known_error": "In our tests on over 100 crystals, our DFT code's and VASP's mean charges of an element differed by 0.01 e in the median, and by about 0.3 e at most, in perchlorates, where our DFT code's match a calculation with all the electrons."}, "notes": ["Sites are numbered by element in the order of the structure's list, and are given only where an element's atoms differ by 0.05 e or more.", "A Bader charge is not an oxidation state: in a salt it's usually smaller, and in an alloy it also counts how the atoms share the space.", "Our own script averages the atoms' charges, and gives any maximum of the density on a bond between two like atoms of a non-metal or metalloid to those atoms.", "Electrons between the atoms, as in an electride, count as an atom's unless the density has a maximum there.", "The remaining notes are on the crystal's structure and ground state.", "r²SCAN can give a metal moments that are too large, or that the real one lacks, and can choose the wrong order."], "values": {"mean_charges_e": {"Ti": 1.04, "Ga": -1.79, "Si": -1.71}, "charges_of_unlike_sites_e": {"Ti1": 1.13, "Ti2": 1.02}, "mean_basin_volumes_Å3": {"Ti": 12.3, "Ga": 23.3, "Si": 20.7}}, "structure": {"cell": {"a": 6.618, "c": 11.503}, "sites": [["Ti", "4c", 0, 0, 0], ["Ti", "16l", 0.1667, 0.6667, 0.1491], ["Ga", "4a", 0, 0, 0.25], ["Si", "8h", 0.3708, 0.8708, 0]], "relaxed_in": "r²SCAN", "starting_structure": "a calculated one from the Alexandria database"}, "ground_state": {"method": "r²SCAN", "program": "our DFT code", "energy_above_hull_meV_per_atom": 43, "magnetic_order": "antiferromagnetic"}, "run_times": {"this_property": ["Our DFT code, r²SCAN single point with Bader charges (32 atoms, 216 k-points, spin-polarised): 59 s on 16 vCPUs (AMD EPYC)."]}}